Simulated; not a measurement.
{"formula": "ZrTaNb14", "space_group": "Cmmm", "property": "plasma frequency and Fermi velocity", "method": {"name": "r²SCAN", "program": "The DFT code and BoltzTraP2 26.3.1", "known_error": "In our tests on 28 metals, its plasma frequencies missed the measured ones by 13% in the median and were mostly too high, most of all in the magnets Fe and FeSn, at 1.7 and 2.6 times the measured."}, "notes": ["BoltzTraP2 interpolated the bands from 2316 irreducible k-points. The sums over the Fermi surface are at 300 K, without spin–orbit coupling. The plasma frequency is Drude's, unscreened. All electrons are taken to have one mean free path λ, which isn't calculated. Correlations that make electrons heavier are left out."], "structure": {"cell": {"a": 6.643, "b": 9.46, "c": 9.308}, "sites": [["Zr", "2a", 0, 0, 0], ["Ta", "2b", 0.5, 0, 0], ["Nb", "2c", 0.5, 0, 0.5], ["Nb", "2d", 0, 0, 0.5], ["Nb", "4e", 0.25, 0.25, 0], ["Nb", "4f", 0.25, 0.25, 0.5], ["Nb", "8n", 0, 0.2503, 0.248], ["Nb", "8o", 0.2532, 0, 0.2589]], "relaxed_in": "r²SCAN", "starting_structure": "a calculated one from the Alexandria database"}, "values": {"plasma_frequency_eV": 6.23, "rms_fermi_velocity_1e5_m_per_s": 4.38, "resistivity_times_mean_free_path_1e-16_ohm_m2": 6.11, "lowest_plasma_frequency_eV": 5.57, "highest_plasma_frequency_eV": 7.22, "resistivity_times_mean_free_path_along_best_axis_1e-16_ohm_m2": 4.51, "resistivity_times_mean_free_path_along_worst_axis_1e-16_ohm_m2": 8.18}, "ground_state": {"method": "r²SCAN", "program": "dft", "energy_above_hull_meV_per_atom": 26, "magnetic_order": "none"}, "notes_on_the_results": {"notes": ["The plasma frequency is 7.22 eV along a, 5.77 along b and 5.57 along c, with a root mean square of 6.23. On their own k-mesh, these sums have 1.41 states per eV and atom at the Fermi level.", "The resistivity times λ is 4.51 × 10⁻¹⁶ Ω m² along a, 6.83 along b and 8.18 along c, with a harmonic mean of 6.11."]}, "run_times": {"this_property": ["r²SCAN single point with band energies, 12 runs (16 atoms, 144 k-points): from 14 s (bands at 55 k-points) to 1.7 min (bands at 320 k-points) on 16 vCPUs, summing to 10 min.", "BoltzTraP2, band interpolation and Boltzmann transport, 5 runs (16 atoms): from 9 s (19 bands, 55 irreducible k-points) to 52 s (18 bands, 2,316 irreducible k-points) on 4 vCPUs (AMD EPYC), summing to 1.7 min.", "Together these used 2.8 vCPU-hours."]}}